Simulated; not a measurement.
{"formula": "Cs2MoBr2Cl4", "space_group": "I4/mmm", "property": "electric field gradients and quadrupole couplings", "method": {"name": "r²SCAN+U+rVV10 (U = 2.7 eV on Mo)", "program": "dft", "known_error": "In our tests on 74 crystals, none a known magnet or with a U, 83 quadrupole couplings lay typically 10% from the measured ones, but small ones can be far off, and in four salts with nearly degenerate d orbitals Fe's Mössbauer splittings were mostly 1.6 to 3 times too large."}, "notes": ["The gradients are for atoms at rest. Vzz is the tensor's principal value of largest size. A coupling is the size of eQVzz/h, for the isotope's tabulated quadrupole moment Q (Stone, IAEA, INDC(NDS)-0833, 2021).", "The gradients are those of the magnetic state, whose order, uneven filling of the orbitals or slight distortion can give a site a gradient or an asymmetry that the structure's symmetry forbids. Where it makes a site's atoms differ, the largest is given. An NQR line leaves out the hyperfine field of that order, which would split it.", "The remaining notes are on the crystal's structure and ground state.", "r²SCAN+U+rVV10 can choose the wrong magnetic order, or give one to a crystal that really has none."], "caution": "The crystal's structure or ground state is in some doubt; see the notes after the results.", "values": {"sites": {"Cs": {"Vzz_1e21_V_per_m2": 3.26, "asymmetry": 0.0, "isotope": "133Cs", "quadrupole_coupling_size_MHz": 0.271, "highest_NQR_line_MHz": 0.058}, "Mo": {"Vzz_1e21_V_per_m2": -13.0, "asymmetry": 0.0, "isotope": "95Mo", "quadrupole_coupling_size_MHz": 6.94, "highest_NQR_line_MHz": 2.08}, "Br": {"Vzz_1e21_V_per_m2": 27.8, "asymmetry": 0.0, "isotope": "79Br", "quadrupole_coupling_size_MHz": 208, "highest_NQR_line_MHz": 104}, "Cl": {"Vzz_1e21_V_per_m2": 11.0, "asymmetry": 0.58, "Vzz_axis": "at right angles to c (towards a neighbouring Mo)", "isotope": "35Cl", "quadrupole_coupling_size_MHz": 21.8, "highest_NQR_line_MHz": 11.5}}}, "structure": {"cell": {"a": 7.325, "c": 10.456}, "sites": [["Cs", "4d", 0, 0.5, 0.25], ["Mo", "2a", 0, 0, 0], ["Br", "4e", 0, 0, 0.248], ["Cl", "8h", 0.2304, 0.2304, 0]], "relaxed_in": "r²SCAN+U+rVV10 (U = 2.7 eV on Mo)", "starting_structure": "a calculated one, made by putting other elements into a structure from the Materials Project or the Crystallography Open Database and relaxing it with the learned potential PET-OMat"}, "ground_state": {"method": "r²SCAN+U+rVV10", "program": "dft", "energy_above_hull_meV_per_atom": 0, "magnetic_order": "antiferromagnetic"}, "notes_on_the_results": {"notes": ["By Löwdin's projections, Cl's p orbital along the axis of Vzz holds 1.68 electrons, and the two across it 1.84 each on average. These counts move charge from anions to cations, so they compare only between sites with like neighbours, and to about 0.03 electron. In our tests an imbalance of under 0.2 electron followed the gradient poorly.", "The remaining notes are on the crystal's structure and ground state.", "The electrons with a U may settle in several states, and this is the lowest that a search found in this cell.", "The gap in r²SCAN+U+rVV10 may be too narrow, but a U on Mo or W can also open a gap in a crystal that is really a metal."]}, "run_times": {"this_property": ["r²SCAN+U+rVV10 single point with electric field gradients (18 atoms, 72 k-points, spin-polarised): 13 s on 16 vCPUs (Intel Xeon).", "r²SCAN+U+rVV10 single point (18 atoms, 72 k-points, spin-polarised): 18 s on 16 vCPUs (Intel Xeon).", "Together these used 8.3 vCPU-minutes."]}}